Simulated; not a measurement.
{"formula": "MoNi5Rh6", "space_group": "Cmmm", "property": "magnetic ground state among collinear orders", "method": {"name": "r²SCAN", "program": "dft", "known_error": "On metals of V to Ni other than oxides and halides in our tests, it told rightly whether a magnet has a net moment or is an antiferromagnet in 82 of 96, made strong magnets' net moments 14% too large on average, and gave moments to 13 of 22 that have no magnetic order. Its competing phases and elements may have used any of our builds. Put on one zero, their energies agreed within 0.13 meV per atom in nine of ten, but about one magnetic run in fifty ended in another state."}, "notes": ["The moments are spins alone, and a site's is that within a sphere whose radius is about 0.4 of its atom's shortest bond.", "A label such as Ni1 counts that element's sites, in the structure's order.", "Moments that are too large can reverse the polarisation's sign, as they do in iron.", "In our tests r²SCAN made most magnetic metals' net moments too large, a few by over half. A weak moment can be several times too large, and even a large one may not be real."], "caution": "Some of these results are doubtful; see the notes after them.", "structure": {"cell": {"a": 3.76, "b": 11.244, "c": 7.209}, "sites": [["Mo", "2a", 0, 0, 0], ["Ni", "2d", 0, 0, 0.5], ["Ni", "4i", 0, 0.3333, 0], ["Ni", "4j", 0, 0.3369, 0.5], ["Rh", "4l", 0, 0.5, 0.2508], ["Rh", "8n", 0, 0.1687, 0.251]], "relaxed_in": "r²SCAN", "starting_structure": "a calculated one from the Alexandria database"}, "values": {"magnetic_order": "ferromagnetic", "kind_of_order_is_decided_in_this_method": true, "net_moment_μB_per_formula_unit": 6.42, "magnetisation_T": 0.49, "site_moments_μB": {"Mo": -0.28, "Ni1": 0.98, "Ni2": 0.66, "Ni3": 0.92, "Rh1": 0.47, "Rh2": 0.52}, "spin_polarisation_at_fermi_level_percent": -45, "list_of_orders": [{"order": "parallel spins", "energy_meV_per_magnetic_atom": 0}, {"order": "no moments", "energy_meV_per_magnetic_atom": 39}]}, "ground_state": {"method": "r²SCAN", "program": "dft", "energy_above_hull_meV_per_atom": 55}, "notes_on_the_results": {"notes": ["By their coarse meshes of k-points, the list's energies can be several meV off.", "The polarisation is averaged over about 0.1 eV, and is negative since it favours the minority spin.", "The opposed moments on Mo are too small to count in the order's name, and over 0.5 μB they would make it ferrimagnetic.", "This is the lowest state found from 13 collinear starts. The list's distances and energies, per magnetic atom, are from rougher runs with fewer k-points, on the structure relaxed from parallel spins. With the two compared states relaxed and with the full k-points, the best other state lies 37 meV per magnetic atom higher. The atoms that count as magnetic here are all of the Ni and 2/3 of the Rh."]}}